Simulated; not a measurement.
{"material": "amorphous SiO₂/largely crystalline HfO₂ with an oxide layer of 75% Lu and 25% La", "family": "dipole layers between amorphous silica and largely crystalline hafnia", "design": {"dopant": "La", "codopant": "Lu", "share": 75}, "added_cations_1e14_per_cm2": {"La": 1.81, "Lu": 5.44}, "method": "Learned potentials made this structure. NEP89 quenched the two films, and PET-MAD relaxed them, and then, with every mass set to 25 u, melted the middle of the stack at 5000 K, held it at 3200 K for 4.5 ps, cooled it to 1400 K in 9 ps and then to 100 K, and relaxed it. r²SCAN at 500 eV (PAW, Γ point, dipole correction) then relaxed it for up to 12 steps, towards 0.12 eV/Å. Atoms tagged 0 stayed where the potentials put them, and those tagged 2 moved as one body. The undoped stacks' and crystalline oxides' values were calculated beforehand in the DFT code, with the same PAW files. A threshold shift is the vacuum step of a blank, which is the same stack with a layer of HfO₂, less this stack's.", "check_against_measurements": "This method missed its check: for six elements, differences between mean shifts were 0.32 V off, where 0.25 was allowed and predicting no change gives 0.44. That supports a large change's direction, and not its size. The other quantities are unchecked. No measured shift was compared for Lu.", "limits": "There is no silicon channel, gate metal or fixed charge, and the layer was put at the interface by hand. The potentials have no explicit long-range electrostatics. PET-MAD's energies favour large dipoles more than r²SCAN's do, so it probably exaggerates differences between layers. The slab's free faces can set its gap. The melt's height is fixed by an assumed volume for each oxide, which the added thickness mostly repeats.", "note": "This is one small glass. Its step scatters from glass to glass by 0.6 to 1.2 V, depending on the layer, so only the mean of many is a prediction. A state's shares are as the DFT code divides it among the atoms, and another division would give other shares.", "zero_of_the_shifts": "The blank only adds HfO₂ to HfO₂, which should shift nothing, yet its vacuum step lies 0.26 ± 0.05 V from that of the stack with no layer, for an unknown cause. So the zero of these shifts is unsure by about that much, and those from the blank were mostly more negative than the measured ones.", "threshold_shift_of_all_cells_V": {"mean": -0.294, "standard_error": 0.073, "cells": 128, "mean_from_the_stack_with_no_layer": -0.029}, "r2SCAN": {"vacuum_step_hafnia_less_silica_eV": 0.106, "slab_gap_eV": 3.907, "highest_filled_state_shares": {"O": 0.95, "Si": 0.0, "Hf": 0.05, "La": 0.0, "Lu": 0.0}, "lowest_empty_state_shares": {"O": 0.63, "Si": 0.16, "Hf": 0.03, "La": 0.12, "Lu": 0.06}, "threshold_shift_V": -1.783, "largest_force_left_eV_per_angstrom": 0.08, "dopants": {"La": {"effective_coordination_number": 5.07, "oxygen_bond_angstrom": 2.438, "share_of_its_oxygens_on_Si": 0.18, "share_of_its_oxygens_on_Hf": 0.73}, "Lu": {"effective_coordination_number": 4.79, "oxygen_bond_angstrom": 2.19, "share_of_its_oxygens_on_Si": 0.29, "share_of_its_oxygens_on_Hf": 0.71}}, "Si_O_Si_bridges": 43, "oxygens_on_one_Si": 10, "O_O_bonds": 0}, "structure_from_the_learned_potentials": {"cell_angstrom": [10.5, 10.5, 29.0], "elements": "O O O O Si O O Si Si Si O O Si O O O O Si Si O O O O O Si Si O Si O O O O O Si Si Si O Si Si Si Si O O O O O O Si O O O O O O O O O O Si Si Si O O Si O O Si O O O Si O O O Hf O O Hf O O O Hf O O Hf O Hf Hf O O O O Hf Hf Hf O O O Hf Hf O O O O O O O Hf Hf Hf Hf O O Hf Hf O O O O Hf O O Hf Hf O Hf O Hf O O O Hf O O O O O O Hf O O O O O O O La Lu O O Lu Lu O La Lu O O O O O Lu O O Lu", "tags": "01001011111001110110111010011010100000000111001001101010000100000110111021211212122221222112111221122222221111111222111112112112121212122222121111111111111111111111", "positions_angstrom": [[6.782, 2.084, 7.345], [9.531, 8.069, 10.506], [2.41, 1.189, 8.143], [6.141, 0.869, 5.106], [0.3, 7.419, 11.362], [6.708, 7.78, 6.374], [6.951, 7.42, 10.18], [0.77, 2.558, 11.135], [10.371, 5.134, 9.627], [3.461, 3.232, 12.676], [2.232, 1.236, 15.918], [4.824, 8.987, 5.227], [7.979, 6.825, 6.792], [4.688, 2.378, 11.907], [4.719, 6.03, 9.862], [0.275, 3.644, 10.065], [10.348, 5.186, 8.027], [2.358, 0.427, 9.561], [8.447, 7.175, 9.687], [9.706, 1.882, 7.748], [1.236, 1.173, 10.435], [5.908, 6.328, 12.256], [8.849, 5.613, 10.033], [5.014, 4.557, 7.543], [4.666, 2.065, 10.283], [10.426, 5.354, 6.412], [1.465, 5.712, 5.96], [2.391, 2.798, 15.616], [2.112, 9.379, 9.2], [2.702, 5.34, 8.238], [10.032, 2.197, 12.104], [10.083, 3.88, 5.856], [2.052, 3.11, 11.935], [9.359, 0.531, 8.582], [7.016, 2.098, 5.733], [4.957, 0.007, 5.834], [5.346, 5.989, 5.284], [6.513, 0.741, 8.202], [1.21, 9.049, 7.866], [5.143, 7.518, 5.894], [9.977, 2.309, 6.202], [3.888, 4.777, 12.689], [9.858, 10.233, 12.941], [4.382, 9.951, 17.619], [9.336, 6.486, 5.917], [7.905, 10.429, 8.221], [3.752, 0.718, 10.31], [2.366, 6.455, 7.111], [0.948, 1.643, 5.867], [4.858, 8.505, 11.215], [6.036, 1.362, 9.685], [7.331, 5.355, 6.981], [9.208, 4.033, 16.779], [8.602, 1.874, 5.393], [4.099, 3.415, 9.603], [1.222, 7.476, 7.656], [6.362, 3.542, 5.332], [3.753, 7.246, 6.757], [2.174, 0.802, 6.547], [5.499, 7.106, 10.849], [5.979, 4.816, 6.262], [10.334, 9.829, 8.141], [5.356, 10.391, 7.431], [4.13, 4.898, 8.859], [1.809, 9.721, 6.518], [0.835, 6.179, 10.428], [5.185, 5.421, 13.424], [3.577, 0.885, 5.726], [9.239, 0.658, 10.204], [6.352, 4.395, 13.826], [9.225, 0.787, 11.842], [8.545, 7.534, 8.112], [7.629, 5.587, 22.068], [9.31, 7.024, 20.24], [2.377, 6.706, 22.364], [1.509, 6.332, 15.358], [8.4, 1.618, 15.03], [9.379, 1.454, 22.366], [2.34, 1.301, 20.206], [7.627, 8.113, 21.876], [7.378, 9.677, 16.194], [4.127, 4.122, 23.464], [4.119, 2.866, 21.881], [5.878, 8.078, 23.827], [2.377, 1.457, 22.366], [10.15, 6.913, 12.803], [5.879, 6.704, 22.359], [4.127, 9.371, 23.462], [2.38, 5.272, 23.894], [0.891, 3.463, 15.662], [8.272, 1.706, 17.922], [0.624, 8.112, 21.878], [9.783, 2.095, 16.542], [3.247, 7.069, 15.825], [8.929, 8.494, 16.921], [5.881, 5.27, 23.888], [0.626, 2.863, 21.883], [8.773, 6.337, 15.98], [4.929, 3.321, 17.772], [5.878, 1.455, 22.364], [9.378, 2.827, 23.836], [2.375, 8.079, 23.834], [5.878, 0.019, 23.891], [2.379, 0.021, 23.892], [4.127, 0.34, 22.072], [7.627, 2.863, 21.88], [0.507, 2.097, 18.22], [0.206, 5.418, 16.661], [4.158, 5.994, 19.367], [10.387, 0.238, 18.917], [7.406, 8.112, 19.801], [5.816, 6.818, 20.249], [6.532, 3.798, 16.496], [0.627, 9.368, 23.463], [7.628, 9.367, 23.461], [9.378, 0.017, 23.893], [1.155, 9.226, 19.278], [0.084, 7.404, 17.501], [5.961, 2.139, 19.279], [8.124, 10.171, 14.316], [6.107, 9.608, 19.686], [7.628, 0.338, 22.074], [7.548, 5.259, 17.414], [7.857, 2.675, 19.656], [9.377, 8.076, 23.83], [0.614, 7.225, 19.454], [3.542, 4.079, 19.264], [7.629, 4.121, 23.461], [7.497, 7.31, 17.932], [9.377, 5.27, 23.89], [5.557, 5.234, 18.107], [0.628, 4.119, 23.467], [8.744, 9.427, 18.84], [5.877, 2.83, 23.832], [0.792, 5.193, 18.561], [0.628, 0.336, 22.073], [0.63, 5.585, 22.074], [2.376, 2.83, 23.838], [9.38, 6.704, 22.361], [4.119, 8.115, 21.878], [3.501, 7.049, 17.779], [4.127, 5.589, 22.073], [2.433, 6.76, 20.254], [8.107, 4.5, 19.144], [5.303, 1.654, 16.559], [10.083, 10.462, 16.916], [8.093, 6.743, 13.72], [0.821, 8.628, 13.872], [2.786, 8.81, 15.004], [1.402, 8.441, 11.882], [6.453, 0.246, 17.882], [5.815, 10.115, 12.221], [9.372, 1.451, 20.294], [3.556, 9.752, 19.706], [6.424, 2.47, 14.842], [7.108, 8.773, 13.268], [7.674, 0.779, 12.354], [3.326, 3.673, 16.599], [4.732, 6.346, 14.68], [5.571, 0.465, 14.133], [1.574, 3.25, 19.657], [3.327, 2.736, 14.198], [9.394, 8.644, 14.891], [3.966, 0.097, 15.682]]}, "structure_after_r2SCAN": {"cell_angstrom": [10.5, 10.5, 29.0], "elements": "O O O O Si O O Si Si Si O O Si O O O O Si Si O O O O O Si Si O Si O O O O O Si Si Si O Si Si Si Si O O O O O O Si O O O O O O O O O O Si Si Si O O Si O O Si O O O Si O O O Hf O O Hf O O O Hf O O Hf O Hf Hf O O O O Hf Hf Hf O O O Hf Hf O O O O O O O Hf Hf Hf Hf O O Hf Hf O O O O Hf O O Hf Hf O Hf O Hf O O O Hf O O O O O O Hf O O O O O O O La Lu O O Lu Lu O La Lu O O O O O Lu O O Lu", "tags": "01001011111001110110111010011010100000000111001001101010000100000110111021211212122221222112111221122222221111111222111112112112121212122222121111111111111111111111", "positions_angstrom": [[6.782, 2.084, 7.345], [9.569, 8.019, 10.482], [2.41, 1.189, 8.143], [6.141, 0.869, 5.106], [0.334, 7.338, 11.326], [6.708, 7.78, 6.374], [6.955, 7.445, 10.165], [0.741, 2.532, 11.095], [10.32, 5.076, 9.619], [3.41, 3.257, 12.586], [2.149, 1.096, 15.72], [4.824, 8.987, 5.227], [7.979, 6.825, 6.792], [4.678, 2.433, 11.863], [4.745, 6.026, 9.817], [0.144, 3.559, 10.012], [10.348, 5.186, 8.027], [2.367, 0.415, 9.558], [8.449, 7.163, 9.684], [9.706, 1.882, 7.748], [1.237, 1.136, 10.432], [5.876, 6.309, 12.196], [8.802, 5.585, 10.007], [5.014, 4.557, 7.543], [4.667, 2.074, 10.267], [10.426, 5.354, 6.412], [1.465, 5.712, 5.96], [2.303, 2.669, 15.468], [2.134, 9.371, 9.179], [2.702, 5.34, 8.238], [10.056, 2.162, 12.122], [10.083, 3.88, 5.856], [2.041, 3.186, 11.765], [9.359, 0.531, 8.582], [7.016, 2.098, 5.733], [4.957, 0.007, 5.834], [5.346, 5.989, 5.284], [6.513, 0.741, 8.202], [1.21, 9.049, 7.866], [5.143, 7.518, 5.894], [9.977, 2.309, 6.202], [3.821, 4.804, 12.655], [9.863, 10.172, 12.874], [4.328, 9.774, 17.431], [9.336, 6.486, 5.917], [7.905, 10.429, 8.221], [3.763, 0.717, 10.298], [2.366, 6.455, 7.111], [0.948, 1.643, 5.867], [4.79, 8.481, 11.103], [6.036, 1.36, 9.675], [7.331, 5.355, 6.981], [9.164, 3.877, 16.679], [8.602, 1.874, 5.393], [4.093, 3.406, 9.561], [1.222, 7.476, 7.656], [6.362, 3.542, 5.332], [3.753, 7.246, 6.757], [2.174, 0.802, 6.547], [5.493, 7.103, 10.808], [5.979, 4.816, 6.262], [10.334, 9.829, 8.141], [5.356, 10.391, 7.431], [4.13, 4.898, 8.859], [1.809, 9.721, 6.518], [0.83, 6.084, 10.391], [5.167, 5.379, 13.354], [3.577, 0.885, 5.726], [9.253, 0.675, 10.191], [6.313, 4.305, 13.662], [9.231, 0.766, 11.834], [8.545, 7.534, 8.112], [7.567, 5.362, 21.883], [9.249, 6.816, 20.054], [2.315, 6.481, 22.18], [1.537, 6.152, 15.256], [8.328, 1.493, 14.89], [9.317, 1.23, 22.181], [2.251, 1.069, 20.006], [7.564, 7.888, 21.691], [7.313, 9.494, 16.041], [4.065, 3.898, 23.28], [4.057, 2.641, 21.696], [5.815, 7.854, 23.642], [2.314, 1.233, 22.181], [10.196, 6.798, 12.741], [5.817, 6.48, 22.174], [4.064, 9.147, 23.277], [2.318, 5.047, 23.709], [0.804, 3.323, 15.482], [8.216, 1.517, 17.755], [0.562, 7.888, 21.693], [9.712, 1.944, 16.398], [3.231, 6.944, 15.746], [8.868, 8.304, 16.783], [5.818, 5.046, 23.703], [0.563, 2.639, 21.698], [8.713, 6.151, 15.795], [4.868, 3.157, 17.61], [5.816, 1.23, 22.179], [9.316, 2.603, 23.651], [2.313, 7.855, 23.649], [5.815, -0.206, 23.706], [2.316, -0.204, 23.707], [4.065, 0.116, 21.887], [7.565, 2.638, 21.695], [0.45, 1.92, 18.04], [0.168, 5.25, 16.51], [4.104, 5.778, 19.24], [10.349, 0.048, 18.736], [7.346, 7.923, 19.633], [5.767, 6.625, 20.074], [6.465, 3.652, 16.309], [0.565, 9.143, 23.278], [7.566, 9.143, 23.276], [9.316, -0.207, 23.708], [1.101, 9.012, 19.073], [0.014, 7.212, 17.334], [5.899, 1.963, 19.077], [8.099, 10.035, 14.231], [6.058, 9.427, 19.5], [7.566, 0.113, 21.889], [7.488, 5.072, 17.269], [7.791, 2.471, 19.498], [9.314, 7.852, 23.646], [0.559, 7.025, 19.293], [3.492, 3.868, 19.106], [7.567, 3.896, 23.276], [7.435, 7.12, 17.764], [9.314, 5.046, 23.705], [5.496, 5.056, 17.962], [0.566, 3.895, 23.282], [8.701, 9.241, 18.672], [5.814, 2.606, 23.647], [0.762, 5.011, 18.395], [0.566, 0.112, 21.888], [0.567, 5.36, 21.889], [2.314, 2.605, 23.653], [9.317, 6.479, 22.176], [4.057, 7.89, 21.693], [3.451, 6.902, 17.69], [4.064, 5.364, 21.888], [2.373, 6.563, 20.086], [8.016, 4.295, 19.007], [5.243, 1.504, 16.374], [10.027, 10.286, 16.73], [8.094, 6.615, 13.589], [0.814, 8.547, 13.823], [2.746, 8.67, 14.913], [1.434, 8.362, 11.832], [6.385, 0.088, 17.713], [5.839, 10.051, 12.08], [9.327, 1.248, 20.108], [3.498, 9.482, 19.52], [6.36, 2.342, 14.655], [7.132, 8.698, 13.081], [7.672, 0.757, 12.293], [3.244, 3.52, 16.459], [4.774, 6.279, 14.636], [5.497, 0.334, 13.968], [1.512, 3.031, 19.506], [3.22, 2.652, 14.049], [9.35, 8.489, 14.757], [3.902, -0.03, 15.52]]}, "run_times": ["melt and quench of 2 cells with the learned potential PET-MAD, 64 runs (164 atoms): 2,063 to 4,478 s each on 4 vCPUs (AMD EPYC, Intel Xeon).", "r²SCAN relaxation, 128 runs (164 atoms): 134 to 1,118 s each on 16 vCPUs (AMD EPYC, Intel Xeon).", "HSE06 single point, 4 runs (164 atoms): 460 to 933 s each on 16 vCPUs (AMD EPYC, Intel Xeon)."]}